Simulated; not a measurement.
{"formula": "Ca2AgRuO6", "space_group": "R3", "property": "dielectric response", "method": {"name": "PBEsol+U (U = 5 eV on Ag and 3.5 eV on Ru) perturbation theory, at 0 K", "program": "dft", "known_error": "In our tests of PBEsol on magnetic insulators, nearly all with a U, the electronic permittivity was typically 17% above the measured one (17 crystals, whose mean errors ran from 5 to 40%), and the static one typically 15% off, mostly too high, and at worst by about 43% (19, many measured at room temperature), but no tested crystal had a moment on a 4d or 5d metal."}, "notes": ["The remaining notes are on the crystal's structure and ground state.", "r²SCAN can choose the wrong magnetic order, or give one to a crystal that really has none."], "caution": "The crystal's structure or ground state is in some doubt; see the notes after the results.", "structure": {"cell": {"a": 5.604, "c": 13.826}, "sites": [["Ag", "3a", 0, 0, 0], ["Ca", "3a", 0, 0, 0.2308], ["Ca", "3a", 0, 0, 0.7328], ["Ru", "3a", 0, 0, 0.5077], ["O", "9b", 0.0356, 0.7497, 0.6], ["O", "9b", 0.0769, 0.3458, 0.1086]], "relaxed_in": "r²SCAN", "starting_structure": "a calculated one from the Alexandria database"}, "values": {"static_permittivity": null, "electronic_permittivity": null, "ionic_permittivity": null, "refractive_index": null, "principal_refractive_indices": null, "birefringence": null, "reflectance_below_the_gap": null, "electronic_polarisability_Å3_per_formula_unit": null, "static_permittivity_tensor": null, "electronic_permittivity_tensor": null, "born_charges_e": null, "infrared_active_frequencies_cm-1": null, "permittivity_that_each_adds": null, "other_optical_frequencies_cm-1": null, "highest_polar_longitudinal_frequency_cm-1": null}, "ground_state": {"method": "r²SCAN", "program": "dft", "energy_above_hull_meV_per_atom": 80, "magnetic_order": "ferrimagnetic"}, "notes_on_the_results": {"notes": ["No permittivity is given. In r²SCAN the gap is under 0.3 eV, so the crystal was relaxed again in PBEsol+U, with a U of 5 eV on Ag and 3.5 eV on Ru. These results are for that crystal, and the structure that is given is the one from which it began. The new cell is 2.8% larger. In PBEsol+U the crystal has no gap, so it screens a steady field completely.", "The remaining notes are on the crystal's structure and ground state.", "Without a U, the gap in r²SCAN of a compound with moments on an open d shell can be several times too narrow.", "The ground state leaves out spin–orbit coupling, which is strong on Ru, and can change or remove the moments, and with them the order and any gap."]}, "run_times": {"this_property": ["PBEsol+U single point, 10 runs (10 atoms, spin-polarised): from 5 s to 15 s (both of those: 4×4×4 k-mesh) on 4 vCPUs (AMD EPYC), summing to 1.7 min.", "PBEsol+U single point (10 atoms, 9×9×9 k-mesh, spin-polarised): 9 s on 16 vCPUs (AMD EPYC).", "PBEsol+U search for the lowest filling of the orbitals, 2 runs (10 atoms, spin-polarised, light settings): 4 s (3×3×3 k-mesh) and 4 s (25 k-points) on 4 vCPUs (AMD EPYC).", "PBEsol+U relaxation, 2 runs (10 atoms, 5×5×5 k-mesh, spin-polarised, 8 steps): 28 to 39 s each on 4 vCPUs.", "PBEsol+U relaxation (10 atoms, 7×7×7 k-mesh, spin-polarised, 2 steps): 31 s on 16 vCPUs (Intel Xeon).", "PBEsol+U single point with band energies, 2 runs (10 atoms, 9×9×9 k-mesh, spin-polarised): 25 s (bands at 11 k-points) and 32 s (bands at 294 k-points) on 16 vCPUs (Intel Xeon).", "Together these used 38 vCPU-minutes."]}}